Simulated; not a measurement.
{"material": "amorphous SiO₂/largely crystalline HfO₂ with an oxide layer of 50% In and 50% Na", "family": "dipole layers between amorphous silica and largely crystalline hafnia", "design": {"dopant": "Na", "codopant": "In", "share": 50}, "added_cations_1e14_per_cm2": {"In": 3.63, "Na": 3.63}, "method": "Learned potentials made this structure. NEP89 quenched the two films, and PET-MAD relaxed them, and then, with every mass set to 25 u, melted the middle of the stack at 5000 K, held it at 3200 K for 4.5 ps, cooled it to 1400 K in 9 ps and then to 100 K, and relaxed it. r²SCAN at 500 eV (PAW, Γ point, dipole correction) then relaxed it for up to 12 steps, towards 0.12 eV/Å. Atoms tagged 0 stayed where the potentials put them, and those tagged 2 moved as one body. The undoped stacks' and crystalline oxides' values were calculated beforehand in the DFT code, with the same PAW files. A threshold shift is the vacuum step of a blank, which is the same stack with a layer of HfO₂, less this stack's.", "check_against_measurements": "This method missed its check: for six elements, differences between mean shifts were 0.32 V off, where 0.25 was allowed and predicting no change gives 0.44. That supports a large change's direction, and not its size. The other quantities are unchecked. No measured shift was compared for In. No measured shift was compared for Na.", "limits": "There is no silicon channel, gate metal or fixed charge, and the layer was put at the interface by hand. The potentials have no explicit long-range electrostatics. PET-MAD's energies favour large dipoles more than r²SCAN's do, so it probably exaggerates differences between layers. The slab's free faces can set its gap. The melt's height is fixed by an assumed volume for each oxide, which the added thickness mostly repeats.", "note": "This is one small glass. Its step scatters from glass to glass by 0.6 to 1.2 V, depending on the layer, so only the mean of many is a prediction. A state's shares are as the DFT code divides it among the atoms, and another division would give other shares.", "zero_of_the_shifts": "The blank only adds HfO₂ to HfO₂, which should shift nothing, yet its vacuum step lies 0.26 ± 0.05 V from that of the stack with no layer, for an unknown cause. So the zero of these shifts is unsure by about that much, and those from the blank were mostly more negative than the measured ones.", "threshold_shift_of_all_cells_V": {"mean": -0.918, "standard_error": 0.085, "cells": 128, "mean_from_the_stack_with_no_layer": -0.653}, "r2SCAN": {"vacuum_step_hafnia_less_silica_eV": -1.023, "slab_gap_eV": 3.423, "highest_filled_state_shares": {"Si": 0.01, "O": 0.95, "Hf": 0.04, "In": 0.0, "Na": 0.0}, "lowest_empty_state_shares": {"Si": 0.03, "O": 0.55, "Hf": 0.06, "In": 0.34, "Na": 0.02}, "threshold_shift_V": -0.952, "largest_force_left_eV_per_angstrom": 0.103, "dopants": {"In": {"effective_coordination_number": 4.27, "oxygen_bond_angstrom": 2.081, "share_of_its_oxygens_on_Si": 0.47, "share_of_its_oxygens_on_Hf": 0.71}, "Na": {"effective_coordination_number": 4.49, "oxygen_bond_angstrom": 2.382, "share_of_its_oxygens_on_Si": 0.63, "share_of_its_oxygens_on_Hf": 0.58}}, "Si_O_Si_bridges": 41, "oxygens_on_one_Si": 14, "O_O_bonds": 0}, "structure_from_the_learned_potentials": {"cell_angstrom": [10.5, 10.5, 29.0], "elements": "Si Si O O O Si O Si Si O O Si O O Si O O O O O O Si O O Si Si Si Si O O O Si O O O O Si O Si O O O O O Si O O O Si O O Si O Si O O Si O O O Si O Si O O O O O Si O Si O O O O Hf O Hf O Hf O O Hf O Hf Hf O O Hf O O O Hf O Hf O Hf O O O Hf O Hf O Hf Hf O Hf O O O O O O O O O O O O Hf O O O O Hf Hf O O Hf O O O Hf Hf Hf O Hf O O Hf O O O O In O O In In Na Na O O Na Na O O In O", "tags": "0110110001000111101101101011110110011101111111001001001110100000110001002121111122221222211212122111112211122121112121212212121212222122211122111111111111111111", "positions_angstrom": [[5.265, 9.789, 6.469], [7.546, 5.776, 9.53], [2.043, 3.567, 15.814], [4.364, 3.748, 6.874], [8.668, 5.378, 10.658], [0.948, 2.553, 15.274], [2.082, 4.79, 7.525], [4.171, 7.804, 8.483], [0.012, 1.104, 7.196], [2.725, 9.969, 12.584], [4.382, 6.175, 8.202], [0.307, 8.926, 6.205], [2.952, 1.602, 7.679], [0.868, 1.221, 12.122], [8.067, 9.074, 11.22], [8.74, 2.119, 12.902], [7.855, 6.159, 15.004], [5.263, 8.869, 7.847], [10.153, 3.303, 11.272], [1.84, 7.569, 12.491], [6.665, 4.502, 8.995], [5.557, 7.791, 11.013], [1.82, 2.946, 9.402], [0.81, 10.486, 6.308], [2.093, 8.804, 13.514], [8.231, 9.89, 6.442], [1.165, 6.148, 12.889], [6.815, 5.307, 15.869], [1.531, 1.076, 14.984], [2.702, 0.607, 10.253], [0.596, 0.721, 8.694], [7.58, 1.554, 11.894], [10.351, 6.204, 13.808], [3.448, 6.298, 5.833], [4.139, 8.991, 5.543], [6.727, 3.708, 15.593], [2.433, 0.838, 11.849], [7.38, 2.444, 10.542], [2.056, 1.378, 9.012], [4.198, 7.94, 10.09], [9.043, 8.412, 10.055], [0.618, 9.109, 14.137], [6.466, 9.099, 10.836], [6.152, 1.715, 12.712], [10.159, 4.735, 10.58], [2.658, 6.449, 16.462], [1.498, 8.148, 5.414], [10.365, 4.466, 9.001], [10.325, 2.368, 12.544], [6.758, 9.815, 5.783], [2.825, 8.132, 7.624], [6.128, 3.25, 9.9], [8.307, 6.558, 8.294], [2.994, 7.885, 6.016], [6.427, 6.612, 10.318], [3.481, 1.952, 12.346], [4.856, 2.774, 12.626], [8.932, 0.849, 6.833], [8.196, 8.22, 12.555], [9.318, 9.075, 5.515], [3.603, 5.219, 7.094], [0.397, 2.699, 7.086], [4.455, 2.186, 7.481], [5.073, 0.924, 6.644], [5.183, 3.645, 11.207], [0.81, 5.557, 11.378], [5.297, 2.321, 8.88], [10.45, 8.149, 7.623], [1.056, 3.74, 8.194], [5.131, 7.343, 12.491], [9.045, 8.014, 8.452], [8.076, 9.159, 7.875], [2.15, 5.589, 23.527], [7.601, 2.297, 17.971], [9.145, 5.589, 23.523], [0.668, 5.625, 19.444], [1.592, 9.347, 16.681], [3.913, 5.134, 19.248], [7.171, 5.185, 17.483], [7.502, 0.799, 19.45], [9.139, 2.78, 23.583], [2.144, 0.339, 23.533], [0.396, 1.631, 23.161], [0.4, 0.377, 21.577], [7.229, 5.657, 19.413], [9.152, 9.468, 22.063], [9.15, 0.34, 23.534], [0.396, 3.103, 21.774], [3.898, 6.879, 23.159], [2.257, 1.464, 18.95], [2.534, 6.619, 19.285], [5.647, 8.029, 23.586], [9.266, 8.641, 18.191], [5.643, 0.338, 23.519], [3.423, 4.882, 15.358], [7.405, 0.372, 21.577], [2.148, 4.216, 22.055], [9.066, 4.794, 19.829], [5.434, 1.528, 18.983], [9.41, 1.823, 19.647], [5.796, 2.808, 17.233], [9.509, 8.293, 16.264], [9.143, 4.214, 22.057], [7.383, 5.625, 21.577], [0.55, 0.572, 19.496], [3.808, 0.326, 19.443], [0.329, 3.17, 13.86], [5.64, 4.219, 22.059], [2.15, 2.781, 23.584], [0.348, 7.466, 18.54], [2.148, 8.031, 23.585], [4.258, 4.158, 17.445], [2.066, 9.615, 19.935], [5.411, 1.25, 16.114], [7.402, 8.349, 21.774], [3.983, 9.286, 18.012], [5.643, 5.587, 23.537], [10.157, 10.47, 17.795], [3.885, 0.37, 21.572], [2.393, 5.404, 13.667], [5.648, 9.46, 22.056], [5.64, 2.779, 23.584], [2.154, 4.276, 19.951], [3.898, 8.346, 21.766], [5.257, 6.717, 18.871], [3.892, 1.63, 23.153], [0.092, 10.338, 15.771], [3.894, 3.093, 21.758], [5.71, 4.362, 19.928], [7.397, 6.878, 23.161], [0.4, 8.349, 21.764], [0.402, 5.626, 21.572], [7.39, 3.099, 21.764], [2.373, 7.959, 17.742], [0.4, 6.883, 23.155], [2.149, 9.467, 22.057], [3.902, 5.622, 21.575], [5.89, 8.5, 18.225], [3.268, 8.573, 14.607], [5.748, 9.646, 19.922], [7.393, 1.633, 23.155], [9.152, 8.029, 23.586], [5.298, 5.935, 15.533], [9.134, 9.746, 19.979], [6.033, 8.708, 16.075], [7.037, 0.083, 15.831], [8.729, 10.344, 14.847], [7.44, 9.984, 17.897], [9.126, 7.876, 14.286], [9.458, 3.173, 18.017], [3.424, 0.087, 15.826], [0.311, 6.032, 16.05], [10.197, 2.186, 16.258], [4.551, 3.778, 13.824], [8.639, 4.386, 13.83], [3.827, 5.493, 11.811], [8.267, 0.17, 11.432], [7.702, 7.536, 18.855], [5.121, 7.744, 14.495], [0.231, 4.698, 17.789]]}, "structure_after_r2SCAN": {"cell_angstrom": [10.5, 10.5, 29.0], "elements": "Si Si O O O Si O Si Si O O Si O O Si O O O O O O Si O O Si Si Si Si O O O Si O O O O Si O Si O O O O O Si O O O Si O O Si O Si O O Si O O O Si O Si O O O O O Si O Si O O O O Hf O Hf O Hf O O Hf O Hf Hf O O Hf O O O Hf O Hf O Hf O O O Hf O Hf O Hf Hf O Hf O O O O O O O O O O O O Hf O O O O Hf Hf O O Hf O O O Hf Hf Hf O Hf O O Hf O O O O In O O In In Na Na O O Na Na O O In O", "tags": "0110110001000111101101101011110110011101111111001001001110100000110001002121111122221222211212122111112211122121112121212212121212222122211122111111111111111111", "positions_angstrom": [[5.265, 9.789, 6.469], [7.572, 5.759, 9.52], [2.246, 3.38, 15.731], [4.364, 3.748, 6.874], [8.684, 5.352, 10.661], [1.168, 2.381, 15.144], [2.082, 4.79, 7.525], [4.171, 7.804, 8.483], [0.012, 1.104, 7.196], [2.858, 9.857, 12.437], [4.382, 6.175, 8.202], [0.307, 8.926, 6.205], [2.952, 1.602, 7.679], [0.938, 1.131, 12.017], [8.062, 9.057, 11.185], [8.82, 2.024, 12.865], [7.969, 6.07, 14.872], [5.263, 8.869, 7.847], [10.171, 3.257, 11.259], [2.043, 7.415, 12.36], [6.665, 4.502, 8.995], [5.576, 7.78, 10.965], [1.82, 2.944, 9.401], [0.81, 10.486, 6.308], [2.303, 8.661, 13.371], [8.231, 9.89, 6.442], [1.29, 6.047, 12.808], [6.975, 5.134, 15.699], [1.766, 0.923, 14.789], [2.775, 0.592, 10.191], [0.596, 0.721, 8.694], [7.651, 1.523, 11.831], [10.45, 6.138, 13.681], [3.448, 6.298, 5.833], [4.139, 8.991, 5.543], [6.939, 3.548, 15.353], [2.517, 0.757, 11.794], [7.446, 2.443, 10.496], [2.056, 1.378, 9.012], [4.198, 7.944, 10.082], [9.059, 8.386, 10.052], [0.828, 8.951, 13.992], [6.46, 9.11, 10.81], [6.22, 1.631, 12.635], [10.173, 4.694, 10.579], [2.882, 6.33, 16.428], [1.498, 8.148, 5.414], [10.365, 4.466, 9.001], [10.403, 2.268, 12.484], [6.758, 9.815, 5.783], [2.825, 8.132, 7.624], [6.166, 3.229, 9.881], [8.307, 6.558, 8.294], [2.994, 7.885, 6.016], [6.458, 6.639, 10.244], [3.547, 1.876, 12.318], [4.928, 2.686, 12.582], [8.932, 0.849, 6.833], [8.142, 8.221, 12.536], [9.318, 9.075, 5.515], [3.603, 5.219, 7.094], [0.397, 2.699, 7.086], [4.455, 2.186, 7.481], [5.073, 0.924, 6.644], [5.231, 3.597, 11.191], [0.89, 5.469, 11.308], [5.297, 2.321, 8.88], [10.45, 8.149, 7.623], [1.056, 3.74, 8.194], [5.194, 7.233, 12.411], [9.045, 8.014, 8.452], [8.076, 9.159, 7.875], [2.403, 5.322, 23.305], [7.857, 2.053, 17.744], [9.399, 5.322, 23.302], [0.914, 5.405, 19.236], [1.839, 9.195, 16.553], [4.145, 4.952, 19.061], [7.349, 4.901, 17.306], [7.765, 0.579, 19.255], [9.392, 2.513, 23.361], [2.398, 0.072, 23.311], [0.65, 1.364, 22.939], [0.654, 0.11, 21.356], [7.454, 5.441, 19.219], [9.406, 9.201, 21.842], [9.404, 0.073, 23.313], [0.649, 2.836, 21.553], [4.151, 6.612, 22.937], [2.508, 1.241, 18.779], [2.761, 6.425, 19.186], [5.9, 7.762, 23.364], [9.497, 8.421, 18.005], [5.896, 0.072, 23.298], [3.571, 4.755, 15.301], [7.659, 0.105, 21.355], [2.402, 3.95, 21.834], [9.3, 4.54, 19.617], [5.692, 1.328, 18.796], [9.664, 1.609, 19.462], [6.055, 2.657, 17.056], [9.783, 8.089, 16.099], [9.396, 3.947, 21.836], [7.637, 5.358, 21.355], [0.794, 0.362, 19.29], [4.086, 0.136, 19.239], [0.468, 3.042, 13.791], [5.894, 3.952, 21.838], [2.403, 2.514, 23.362], [0.569, 7.271, 18.417], [2.401, 7.764, 23.363], [4.479, 3.968, 17.263], [2.321, 9.348, 19.678], [5.634, 1.109, 15.943], [7.655, 8.082, 21.552], [4.256, 9.117, 17.822], [5.896, 5.32, 23.316], [10.369, 10.257, 17.624], [4.139, 0.103, 21.35], [2.466, 5.284, 13.633], [5.902, 9.193, 21.834], [5.894, 2.512, 23.362], [2.393, 4.039, 19.717], [4.152, 8.078, 21.544], [5.508, 6.514, 18.709], [4.146, 1.363, 22.931], [0.346, 10.17, 15.614], [4.148, 2.826, 21.537], [5.943, 4.127, 19.709], [7.65, 6.611, 22.939], [0.654, 8.082, 21.542], [0.655, 5.359, 21.35], [7.644, 2.832, 21.543], [2.581, 7.863, 17.721], [0.654, 6.616, 22.933], [2.403, 9.2, 21.836], [4.155, 5.355, 21.353], [6.138, 8.288, 18.022], [3.483, 8.447, 14.452], [6.009, 9.419, 19.717], [7.646, 1.366, 22.933], [9.406, 7.762, 23.365], [5.461, 5.787, 15.444], [9.373, 9.518, 19.781], [6.287, 8.567, 15.907], [7.276, -0.039, 15.683], [8.964, 10.142, 14.706], [7.688, 9.773, 17.708], [9.231, 7.793, 14.154], [9.683, 2.998, 17.838], [3.66, -0.072, 15.665], [0.549, 6.039, 15.912], [10.448, 1.944, 16.138], [4.657, 3.686, 13.786], [8.842, 4.305, 13.758], [3.908, 5.429, 11.773], [8.318, 0.147, 11.333], [7.943, 7.294, 18.614], [5.336, 7.591, 14.39], [0.421, 4.559, 17.554]]}, "run_times": ["melt and quench of 2 cells with the learned potential PET-MAD, 64 runs (160 atoms): 1,886 to 6,805 s each on 4 vCPUs (AMD EPYC, Intel Xeon).", "r²SCAN relaxation, 128 runs (160 atoms): 115 to 591 s each on 16 vCPUs (AMD EPYC, Intel Xeon).", "HSE06 single point, 4 runs (160 atoms): 429 to 851 s each on 16 vCPUs (AMD EPYC, Intel Xeon)."]}